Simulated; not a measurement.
{"material": "ZrN on 6H-SiC(000-1)", "family": "contacts to silicon carbide", "design": {"semiconductor": "6H-SiC", "face": "(000-1)", "contact": "ZrN"}, "name": "ZrN on 6H-SiC(000-1)", "semiconductor": "6H-SiC", "semiconductor_face": "(000-1)", "contact": "ZrN", "contact_structure": "rock salt", "contact_space_group": "Fm-3m", "spin": "none, so any magnetic order is left out", "terminating_element": null, "segregated_element": null, "method": "Periodic cells of alternating semiconductor and contact, each with two interfaces and its own orientation of the contact, which takes the strain. The learned potential PET-MAD chose each cell's endings and arrangement. Our DFT code then relaxed all but the semiconductor's middle in r²SCAN (PAW, 480 eV). A barrier joins r²SCAN's Fermi level to the bulk's HSE06 band edges through the electrostatic potential in that middle, with spin–orbit coupling in the valence edge. It is the named face's, and the interface energy is the mean of that face's and the opposite one's. The interface energy is against the bulk semiconductor and the strained contact, whose strain energy is the learned potential's, at the chemical potentials given, which are in the middle of any range that is left free, and against the pure element for any added atoms. That with no reservoir has each cell at the potentials that favour it least, of those that the two crystals allow. A relaxation has settled once its forces are under 0.12 eV/Å and the next step promises under 0.03 eV, or once they are under 0.35 eV/Å and two steps have gained under 0.03 eV.", "check_against_measurements": {"summary": "This method failed its comparison with measurements on such contacts. Against 8 published barriers of cleanly laid or reacted contacts on bare 6H-SiC, it was 0.39 eV off (root mean square), and 0.18 eV too high on average. Seven more, on oxygen-covered 3C-SiC, were 0.71 eV too low. Over all 15, the difference between two contacts was 0.51 eV off, which is worse than the 0.41 eV of predicting none, and had the right sign in only 12 of 23 pairs that differ by 0.2 eV or more. Most compounds, and interface energies, are unchecked. The calculated gaps are 0.11 to 0.14 eV under the measured ones in Hara's thesis (Kyoto University). So these values are this method's, and aren't known to be a real contact's.", "properties": {}}, "notes": ["with one cell, the barrier is that of the arrangement found, and another search could give a different one", "on this polar face the barrier is rough, as the potential's slope in the semiconductor's middle is followed in a straight line to the face", "every interface is clean and at 0 K; the search lets the outer 3 to 4 Å of each crystal mix, which for a reactive metal can take up most or all of the contact, as that may be only 11 Å thick", "the search is short and can miss the lowest arrangement, and the barriers have no image lowering or band bending", "the k-mesh is shifted to leave out the zone's centre, so states at a band's very edge aren't sampled; a negative barrier means that the Fermi level lies in the band, and its size is rough", "VASP supplied the band edges' small steps from the k-mesh to the true extrema, and the spin–orbit shift", "the search could add or remove outer atoms, so the element that meets the contact needn't be the one that usually ends this face"], "electron_barrier_eV": 0.53, "hole_barrier_eV": 2.38, "hse06_band_gap_eV": 2.91, "interface_energy_J_per_m2": 1.1, "interface_energy_with_no_reservoir_J_per_m2": 1.1, "values_are": "means over the cells", "cells_without_a_result": 0, "barrier_standard_error_eV": 0.27, "barrier_standard_error_is": "from the 0.27 eV by which such a contact's cells usually scatter", "chemical_potentials_against_the_elements_eV": {"Si": -0.36, "C": -0.36, "Zr": -1.94, "N": -1.94}, "cells": [{"contact_face": "(111)", "contact_strains_percent": [-5.1, -5.1], "area_angstrom2": 24.6, "formula": "C27N15Si27Zr15", "electron_barrier_eV": 0.53, "hole_barrier_eV": 2.38, "interface_energy_J_per_m2": 1.1, "rough_electron_barrier_at_the_opposite_face_eV": 1.49, "k_mesh": [6, 6, 1], "largest_force_eV_per_angstrom": 0.115, "relaxation_settled": true, "thickest_mixed_layer_angstrom": 0.0, "contact_atoms": 30, "contact_atoms_over_3.6_angstrom_from_the_semiconductors": 21, "structure_from_the_learned_potential": {"lattice_angstrom": [[4.615, 2.664, 0.0], [-4.615, 2.664, 0.0], [-3.079, -0.012, 36.652]], "species": ["N", "N", "N", "Zr", "Zr", "Zr", "N", "N", "N", "Si", "Si", "Si", "C", "C", "C", "Si", "Si", "Si", "C", "C", "C", "Si", "Si", "Si", "C", "C", "C", "Si", "Si", "Si", "C", "C", "C", "Si", "Si", "Si", "C", "C", "C", "Si", "Si", "Si", "C", "C", "C", "Si", "Si", "Si", "C", "C", "C", "Si", "Si", "Si", "C", "C", "C", "Si", "Si", "Si", "C", "C", "C", "Zr", "Zr", "Zr", "N", "N", "N", "Zr", "Zr", "Zr", "N", "N", "N", "Zr", "Zr", "Zr", "N", "N", "N", "Zr", "Zr", "Zr"], "cartesian_positions_angstrom": [[-1.535, 2.67, -14.727], [1.542, 2.67, -14.727], [0.004, 5.334, -14.727], [3.079, 3.558, -13.349], [-3.074, 3.558, -13.349], [0.002, 3.558, -13.349], [0.002, 1.78, -12.12], [-3.074, 1.78, -12.12], [-1.536, 4.445, -12.12], [0.0, 1.78, -10.39], [-3.076, 1.78, -10.39], [-1.538, 4.444, -10.39], [3.077, 3.555, -9.761], [0.0, 3.556, -9.76], [-3.077, 3.555, -9.76], [3.077, 3.556, -7.867], [0.0, 3.556, -7.867], [-3.076, 3.556, -7.866], [0.0, 5.332, -7.245], [-1.538, 2.667, -7.245], [1.539, 2.668, -7.247], [-1.537, 2.665, -5.35], [0.002, 0.0, -5.35], [1.54, 2.665, -5.351], [1.54, 0.889, -4.719], [-1.537, 0.888, -4.719], [0.002, 3.552, -4.719], [1.538, 0.888, -2.831], [-1.538, 0.888, -2.831], [0.0, 3.553, -2.831], [0.0, 1.776, -2.204], [1.538, 4.441, -2.204], [-1.538, 4.441, -2.204], [0.0, 1.776, -0.317], [1.538, 4.441, -0.317], [-1.538, 4.441, -0.317], [-1.538, 2.664, 0.307], [0.0, 0.0, 0.307], [1.538, 2.664, 0.307], [-1.538, 2.664, 2.2], [0.0, 0.0, 2.2], [1.538, 2.664, 2.2], [0.0, 1.776, 2.831], [1.538, 4.441, 2.831], [-1.538, 4.441, 2.831], [-0.0, 1.774, 4.713], [1.538, 4.439, 4.713], [-1.538, 4.438, 4.713], [1.538, 0.886, 5.349], [-1.539, 0.886, 5.349], [0.0, 3.55, 5.349], [-1.539, 0.884, 7.223], [1.537, 0.884, 7.223], [-0.001, 3.548, 7.223], [-0.001, -0.004, 7.858], [-1.539, 2.66, 7.858], [1.538, 2.66, 7.858], [0.001, -0.002, 9.738], [-1.538, 2.662, 9.738], [1.539, 2.662, 9.738], [-1.538, 0.885, 10.404], [0.001, 3.55, 10.404], [-3.076, 3.55, 10.404], [0.0, 1.772, 12.214], [-1.538, 4.436, 12.214], [-3.076, 1.772, 12.214], [1.54, 2.658, 13.562], [-1.537, 2.658, 13.562], [-4.614, 2.658, 13.562], [-3.076, 3.546, 14.927], [0.0, 3.546, 14.927], [3.077, 3.546, 14.927], [-3.075, 1.77, 16.334], [-1.537, 4.434, 16.334], [0.001, 1.77, 16.334], [1.538, 2.658, 17.737], [-1.538, 2.658, 17.737], [-4.615, 2.658, 17.737], [-3.075, 3.546, 19.113], [-1.537, 0.882, 19.113], [0.002, 3.546, 19.113], [-3.076, 1.77, 20.517], [-1.538, 4.434, 20.517], [0.0, 1.77, 20.517]]}, "structure_relaxed_in_r2scan": {"lattice_angstrom": [[4.615, 2.664, 0.0], [-4.615, 2.664, 0.0], [-3.077, -0.02, 36.58]], "species": ["N", "N", "N", "Zr", "Zr", "Zr", "N", "N", "N", "Si", "Si", "Si", "C", "C", "C", "Si", "Si", "Si", "C", "C", "C", "Si", "Si", "Si", "C", "C", "C", "Si", "Si", "Si", "C", "C", "C", "Si", "Si", "Si", "C", "C", "C", "Si", "Si", "Si", "C", "C", "C", "Si", "Si", "Si", "C", "C", "C", "Si", "Si", "Si", "C", "C", "C", "Si", "Si", "Si", "C", "C", "C", "Zr", "Zr", "Zr", "N", "N", "N", "Zr", "Zr", "Zr", "N", "N", "N", "Zr", "Zr", "Zr", "N", "N", "N", "Zr", "Zr", "Zr"], "cartesian_positions_angstrom": [[-1.537, 2.672, -14.698], [1.54, 2.672, -14.698], [0.001, 5.337, -14.698], [3.078, 3.564, -13.345], [-3.076, 3.564, -13.345], [0.001, 3.564, -13.345], [0.001, 1.78, -12.128], [-3.076, 1.78, -12.128], [-1.537, 4.444, -12.128], [0.0, 1.777, -10.389], [-3.076, 1.777, -10.389], [-1.538, 4.442, -10.389], [3.077, 3.553, -9.761], [0.001, 3.553, -9.761], [-3.076, 3.553, -9.761], [3.077, 3.553, -7.874], [0.0, 3.553, -7.875], [-3.076, 3.553, -7.875], [0.0, 5.329, -7.241], [-1.538, 2.665, -7.241], [1.539, 2.665, -7.241], [-1.538, 2.664, -5.353], [0.0, -0.0, -5.354], [1.539, 2.664, -5.353], [1.539, 0.888, -4.714], [-1.538, 0.888, -4.713], [0.001, 3.553, -4.713], [1.538, 0.888, -2.831], [-1.538, 0.888, -2.831], [0.0, 3.553, -2.831], [0.0, 1.776, -2.204], [1.538, 4.441, -2.204], [-1.538, 4.441, -2.204], [0.0, 1.776, -0.317], [1.538, 4.441, -0.317], [-1.538, 4.441, -0.317], [-1.538, 2.664, 0.307], [0.0, 0.0, 0.307], [1.538, 2.664, 0.307], [-1.538, 2.664, 2.2], [0.0, 0.0, 2.2], [1.538, 2.664, 2.2], [0.0, 1.776, 2.831], [1.538, 4.441, 2.831], [-1.538, 4.441, 2.831], [-0.0, 1.775, 4.716], [1.538, 4.439, 4.716], [-1.539, 4.439, 4.716], [1.538, 0.886, 5.346], [-1.539, 0.886, 5.346], [-0.001, 3.551, 5.346], [-1.538, 0.886, 7.233], [1.538, 0.886, 7.233], [-0.0, 3.551, 7.233], [0.0, -0.002, 7.857], [-1.538, 2.662, 7.856], [1.538, 2.663, 7.856], [0.0, -0.0, 9.753], [-1.538, 2.664, 9.752], [1.538, 2.664, 9.752], [-1.538, 0.888, 10.402], [0.0, 3.553, 10.402], [-3.076, 3.553, 10.402], [0.001, 1.781, 12.228], [-1.538, 4.445, 12.228], [-3.076, 1.781, 12.228], [1.539, 2.662, 13.619], [-1.538, 2.662, 13.619], [-4.614, 2.662, 13.619], [-3.076, 3.544, 14.953], [0.0, 3.544, 14.953], [3.077, 3.544, 14.953], [-3.076, 1.773, 16.327], [-1.538, 4.437, 16.327], [0.001, 1.773, 16.327], [1.539, 2.662, 17.725], [-1.538, 2.662, 17.725], [-4.614, 2.662, 17.725], [-3.076, 3.543, 19.098], [-1.538, 0.878, 19.098], [0.001, 3.543, 19.098], [-3.076, 1.761, 20.484], [-1.538, 4.426, 20.484], [0.001, 1.761, 20.484]]}}], "run_times": ["structure search with the learned potential PET-MAD, 2 runs (84 to 192 atoms): 451 to 839 s each on 16 vCPUs (AMD EPYC).", "r²SCAN relaxation in our DFT code (84 atoms): 61 s on 16 vCPUs (Intel Xeon).", "r²SCAN single point in our DFT code (84 atoms): 114 s on 16 vCPUs (AMD EPYC)."]}